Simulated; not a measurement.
{"series": "Loss of an alkene from OiPr in MH3(OiPr), in the gas", "what_changes": "the central atom, M", "about": "These values are gathered from the members' own records, and the series may have further members that aren't given here. A pair of members is compared in the methods that have both. The methods disagree on it if two put it in opposite orders, each by more than any stated margin, and it's otherwise too close to tell if one is within that margin. Signs are counted likewise. A percentage is null where the mean size is within the margin. Agreement between methods doesn't show that they're right.", "quantities": [{"quantity": "the reaction's enthalpy at 298 K, in kJ/mol", "methods_and_checks": ["Single points, in Gaussian bases, on PBE0-D3(BJ) structures, with shared vibrational and spin–orbit terms. CCSD(T) is in a triple-zeta basis, with MP2's correction to quadruple zeta. A member may never have been made. The check that follows covers only the members that are marked as within it. On 16 measured enthalpies of reductive elimination (of H2, CH4, SiH4 or a halogen, mostly from groups 13 and 14), ωB97M-V is off by a mean of 11 kJ/mol (3.7%), and passes the marks that were set beforehand."], "members": [{"member": "SiH3(OiPr)", "ωB97M-V": 61.8, "PBE0-D3(BJ)": 70.0, "r²SCAN-D4": 65.2, "ωB97M(2)": 63.5, "CCSD(T)": 58.0}, {"member": "GeH3(OiPr)", "ωB97M-V": 61.5, "PBE0-D3(BJ)": 69.4, "r²SCAN-D4": 65.3, "ωB97M(2)": 63.7, "CCSD(T)": 59.0}, {"member": "SnH3(OiPr)", "ωB97M-V": 59.3, "PBE0-D3(BJ)": 67.5, "r²SCAN-D4": 63.3, "ωB97M(2)": 61.6, "CCSD(T)": 57.5}], "agreement": {"margin": 4.0, "all methods": {"on_each_member's_sign": {"agree": 3, "disagree": 0}, "on_each_pair's_order": {"agree": 0, "disagree": 0, "too_close_to_tell": 3}}, "PBE0-D3(BJ) against ωB97M-V": {"on_each_member's_sign": {"agree": 3, "disagree": 0}, "on_each_pair's_order": {"agree": 0, "disagree": 0, "too_close_to_tell": 3}, "mean_difference": 8.1, "mean_absolute_difference_as_percent_of_the_mean_size": 13.3, "mean_absolute_difference_in_changes_between_members_as_percent_of_their_mean_size": null}, "r²SCAN-D4 against ωB97M-V": {"on_each_member's_sign": {"agree": 3, "disagree": 0}, "on_each_pair's_order": {"agree": 0, "disagree": 0, "too_close_to_tell": 3}, "mean_difference": 3.73, "mean_absolute_difference_as_percent_of_the_mean_size": 6.1, "mean_absolute_difference_in_changes_between_members_as_percent_of_their_mean_size": null}, "ωB97M(2) against ωB97M-V": {"on_each_member's_sign": {"agree": 3, "disagree": 0}, "on_each_pair's_order": {"agree": 0, "disagree": 0, "too_close_to_tell": 3}, "mean_difference": 2.07, "mean_absolute_difference_as_percent_of_the_mean_size": 3.4, "mean_absolute_difference_in_changes_between_members_as_percent_of_their_mean_size": null}, "CCSD(T) against ωB97M-V": {"on_each_member's_sign": {"agree": 3, "disagree": 0}, "on_each_pair's_order": {"agree": 0, "disagree": 0, "too_close_to_tell": 3}, "mean_difference": -2.7, "mean_absolute_difference_as_percent_of_the_mean_size": 4.4, "mean_absolute_difference_in_changes_between_members_as_percent_of_their_mean_size": null}}}, {"quantity": "the saddle point's enthalpy over the separate reactants at 298 K, in kJ/mol", "methods_and_checks": ["Single points, in Gaussian bases, on PBE0-D3(BJ) structures, with shared vibrational and spin–orbit terms. CCSD(T) is in a triple-zeta basis, with MP2's correction to quadruple zeta. A member may never have been made. The check that follows covers only the members that are marked as within it. A check on 9 measured activation energies (of β-hydride elimination from alkyls of B, Al and Ga, and of the decay of SiH4, Si2H6 and GeH4) missed its marks, as only 5 gave a saddle in PBE0. With ωB97M-V added for such saddles, 9 of the same cases give one, and ωB97M-V is off by a mean of 10 kJ/mol (6.3%), and most on Si2H6, whose saddle lies under its products. Its changes between like molecules are 83% off, and too few are clear for a verdict."], "members": [{"member": "SiH3(OiPr)", "ωB97M-V": 247.8, "PBE0-D3(BJ)": 241.4, "r²SCAN-D4": 225.5, "ωB97M(2)": 251.0, "CCSD(T)": 255.4}, {"member": "GeH3(OiPr)", "ωB97M-V": 255.1, "PBE0-D3(BJ)": 247.7, "r²SCAN-D4": 232.2, "ωB97M(2)": 255.9, "CCSD(T)": 259.4}, {"member": "SnH3(OiPr)", "ωB97M-V": 251.7, "PBE0-D3(BJ)": 243.4, "r²SCAN-D4": 229.7, "ωB97M(2)": 251.9, "CCSD(T)": 254.4}], "agreement": {"margin": 4.0, "all methods": {"on_each_member's_sign": {"agree": 3, "disagree": 0}, "on_each_pair's_order": {"agree": 0, "disagree": 0, "too_close_to_tell": 3}}, "PBE0-D3(BJ) against ωB97M-V": {"on_each_member's_sign": {"agree": 3, "disagree": 0}, "on_each_pair's_order": {"agree": 1, "disagree": 0, "too_close_to_tell": 2}, "mean_difference": -7.37, "mean_absolute_difference_as_percent_of_the_mean_size": 2.9, "mean_absolute_difference_in_changes_between_members_as_percent_of_their_mean_size": 26.0}, "r²SCAN-D4 against ωB97M-V": {"on_each_member's_sign": {"agree": 3, "disagree": 0}, "on_each_pair's_order": {"agree": 1, "disagree": 0, "too_close_to_tell": 2}, "mean_difference": -22.4, "mean_absolute_difference_as_percent_of_the_mean_size": 8.9, "mean_absolute_difference_in_changes_between_members_as_percent_of_their_mean_size": 12.3}, "ωB97M(2) against ωB97M-V": {"on_each_member's_sign": {"agree": 3, "disagree": 0}, "on_each_pair's_order": {"agree": 1, "disagree": 0, "too_close_to_tell": 2}, "mean_difference": 1.4, "mean_absolute_difference_as_percent_of_the_mean_size": 0.6, "mean_absolute_difference_in_changes_between_members_as_percent_of_their_mean_size": 41.1}, "CCSD(T) against ωB97M-V": {"on_each_member's_sign": {"agree": 3, "disagree": 0}, "on_each_pair's_order": {"agree": 0, "disagree": 0, "too_close_to_tell": 3}, "mean_difference": 4.87, "mean_absolute_difference_as_percent_of_the_mean_size": 1.9, "mean_absolute_difference_in_changes_between_members_as_percent_of_their_mean_size": 67.1}}}]}